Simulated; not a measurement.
{"formula": "Au5Sb", "space_group": "P4/mmm", "property": "Mössbauer parameters", "of": {"nucleus": "121Sb"}, "method": {"name": "r²SCAN", "program": "dft", "known_error": "In our tests its isomer shifts missed 16 measured ones by 0.5 mm/s on average, and its quadrupole couplings missed 83 measured ones of various elements, three of them Sb's, by 10% in the median."}, "notes": ["The parameters are for atoms at rest. Velocities are for the γ ray of 37.13 keV. The coupling is eQVzz, for the ground level's tabulated quadrupole moment Q of −543 mb (Stone, IAEA, INDC(NDS)-0833, 2021).", "The isomer shift is against InSb, from the density at the nucleus by a straight line that is fitted to the measured shifts of 16 sites. In our tests that line put InSb itself at +0.47 mm/s, and not at zero. How well it ranks similar crystals hasn't been tested.", "Spin–orbit coupling is left out, which can move the gradients at and beside Au and Sb. In our tests it moved some heavy elements' by next to nothing, and Bi's in Bi₂Se₃ by over half."], "caution": "Some of these results are doubtful; see the notes after them.", "structure": {"cell": {"a": 3.637, "c": 8.617}, "sites": [["Au", "1a", 0, 0, 0], ["Au", "2g", 0, 0, 0.3254], ["Au", "2h", 0.5, 0.5, 0.1624], ["Sb", "1d", 0.5, 0.5, 0.5]], "relaxed_in": "r²SCAN", "starting_structure": "a calculated one from the Alexandria database"}, "values": {"sites": {"Sb": {"isomer_shift_mm_per_s": -3.93, "quadrupole_coupling_mm_per_s": 3.25, "Vzz_1e21_V_per_m2": -7.41, "asymmetry": 0, "Vzz_axis": "along c (towards a neighbouring Au)"}}}, "ground_state": {"method": "r²SCAN", "program": "dft", "energy_above_hull_meV_per_atom": 85, "magnetic_order": "none"}, "notes_on_the_results": {"notes": ["At Sb, a coarser mesh of k-points changes the quadrupole coupling by 0.18 mm/s.", "By Löwdin's projections, Sb's valence shell holds 1.90 s and 3.35 p electrons, of which the p orbital along the axis of Vzz holds 1.19 electrons, and the two across it 1.08 each on average. These counts move charge from anions to cations, so they compare only between sites with like neighbours, and to about 0.03 electron. In our tests an imbalance of under 0.2 electron followed the gradient poorly. In a few test crystals an s electron was worth about −19 mm/s of shift, and a p electron +1."]}, "run_times": {"this_property": ["r²SCAN single point with electric field gradients (6 atoms, 3,388 k-points): 12 s on 16 vCPUs (Intel Xeon).", "r²SCAN single point with electric field gradients (6 atoms, 1,620 k-points): 34 s on 4 vCPUs (Intel Xeon).", "r²SCAN single point (6 atoms, 768 k-points): 33 s on 4 vCPUs (Intel Xeon).", "Together these used 7.7 vCPU-minutes."]}}